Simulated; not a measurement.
{"formula": "YbS2", "space_group": "P-1", "property": "electric field gradients and quadrupole couplings", "method": {"name": "r²SCAN", "program": "dft", "known_error": "In our tests on 74 crystals, none a known magnet or with a U, 83 quadrupole couplings lay typically 10% from the measured ones, but small ones can be far off, and in four salts with nearly degenerate d orbitals Fe's Mössbauer splittings were mostly 1.6 to 3 times too large."}, "notes": ["The gradients are for atoms at rest. Vzz is the tensor's principal value of largest size. A coupling is the size of eQVzz/h, for the isotope's tabulated quadrupole moment Q (Stone, IAEA, INDC(NDS)-0833, 2021). A site's number counts its element's sites in the structure's order.", "Spin–orbit coupling is left out, which can move the gradients at and beside Yb. In our tests it moved some heavy elements' by next to nothing, and Bi's in Bi₂Se₃ by over half.", "The gradients are those of the magnetic state, whose order, uneven filling of the orbitals or slight distortion can give a site a gradient or an asymmetry that the structure's symmetry forbids. Where it makes a site's atoms differ, the largest is given. An NQR line leaves out the hyperfine field of that order, which would split it.", "The remaining notes are on the crystal's structure and ground state.", "r²SCAN binds trivalent Yb too weakly, by about 0.6 eV for each Yb atom beyond its usual error, and divalent YbCl₂ by 0.4, in our tests against measurement. It also puts Yb's filled 4f levels too high, which narrows the gap of a compound of divalent Yb or closes it.", "r²SCAN can give a metal moments that are too large, or that the real one lacks, and can choose the wrong order."], "caution": "Some of these results are doubtful; see the notes after them.", "values": {"sites": {"Yb1": {"Vzz_1e21_V_per_m2": null}, "Yb2": {"Vzz_1e21_V_per_m2": null}, "Yb3": {"Vzz_1e21_V_per_m2": null}, "Yb4": {"Vzz_1e21_V_per_m2": null}, "S1": {"Vzz_1e21_V_per_m2": 22.7, "asymmetry": 0.1, "Vzz_axis": "towards a neighbouring S", "isotope": "33S", "quadrupole_coupling_size_MHz": 38.2, "highest_NQR_line_MHz": 19.1}, "S2": {"Vzz_1e21_V_per_m2": 18.9, "asymmetry": 0.14, "Vzz_axis": "towards a neighbouring S", "isotope": "33S", "quadrupole_coupling_size_MHz": 31.7, "highest_NQR_line_MHz": 15.9}, "S3": {"Vzz_1e21_V_per_m2": 20.8, "asymmetry": 0.07, "Vzz_axis": "towards a neighbouring S", "isotope": "33S", "quadrupole_coupling_size_MHz": 34.9, "highest_NQR_line_MHz": 17.5}, "S4": {"Vzz_1e21_V_per_m2": 19.5, "asymmetry": 0.12, "Vzz_axis": "towards a neighbouring S", "isotope": "33S", "quadrupole_coupling_size_MHz": 32.8, "highest_NQR_line_MHz": 16.4}, "S5": {"Vzz_1e21_V_per_m2": 20.2, "asymmetry": 0.09, "Vzz_axis": "towards a neighbouring S", "isotope": "33S", "quadrupole_coupling_size_MHz": 33.9, "highest_NQR_line_MHz": 17.0}, "S6": {"Vzz_1e21_V_per_m2": 20.2, "asymmetry": 0.07, "Vzz_axis": "towards a neighbouring S", "isotope": "33S", "quadrupole_coupling_size_MHz": 33.8, "highest_NQR_line_MHz": 16.9}, "S7": {"Vzz_1e21_V_per_m2": 26.7, "asymmetry": 0.08, "Vzz_axis": "towards a neighbouring S", "isotope": "33S", "quadrupole_coupling_size_MHz": 44.8, "highest_NQR_line_MHz": 22.4}, "S8": {"Vzz_1e21_V_per_m2": 7.5, "asymmetry": 0.2, "Vzz_axis": "towards a neighbouring S", "isotope": "33S", "quadrupole_coupling_size_MHz": 12.6, "highest_NQR_line_MHz": 6.33}}}, "structure": {"cell": {"a": 7.78, "b": 8.106, "c": 9.097, "alpha": 70.22, "beta": 85.54, "gamma": 70.67}, "sites": [["Yb", "2i", 0.0579, 0.4777, 0.2841], ["Yb", "2i", 0.0689, 0.9612, 0.7816], ["Yb", "2i", 0.4367, 0.777, 0.4744], ["Yb", "2i", 0.4408, 0.2869, 0.9663], ["S", "2i", 0.1081, 0.5633, 0.9551], ["S", "2i", 0.1247, 0.0893, 0.4384], ["S", "2i", 0.2439, 0.0136, 0.0098], ["S", "2i", 0.2451, 0.5133, 0.5105], ["S", "2i", 0.2511, 0.7404, 0.2432], ["S", "2i", 0.2608, 0.2302, 0.7431], ["S", "2i", 0.3627, 0.1684, 0.3161], ["S", "2i", 0.3885, 0.6735, 0.7995]], "relaxed_in": "r²SCAN", "starting_structure": "a calculated one from the Materials Project"}, "ground_state": {"method": "r²SCAN", "program": "dft", "energy_above_hull_meV_per_atom": 92, "magnetic_order": "ferromagnetic"}, "notes_on_the_results": {"notes": ["In 10²¹ V/m², Vzz comes out as +7.68 (asymmetry 0.64) at Yb1, +12.3 (asymmetry 0.40) at Yb2, +6.7 (asymmetry 0.95) at Yb3 and +11.9 (asymmetry 0.29) at Yb4. That isn't given as a value, since the f shell may be partly filled, and this calculation can't be relied on for which of its orbitals are filled.", "At S4, a coarser mesh of k-points changes the gradient by 6%.", "At S5, a coarser mesh of k-points changes the gradient by 5%.", "At S6, a coarser mesh of k-points changes the gradient by 5%.", "By Löwdin's projections, S1's p orbital along the axis of Vzz holds 1.10 electrons, and the two across it 1.66 each on average; S3's p orbital along the axis of Vzz holds 1.15 electrons, and the two across it 1.65 each on average; S7's p orbital along the axis of Vzz holds 1.04 electrons, and the two across it 1.66 each on average. These counts move charge from anions to cations, so they compare only between sites with like neighbours, and to about 0.03 electron. In our tests such counts followed large changes of a gradient, but not always those of about 10%.", "Where the asymmetry is near 1, Vzz's sign and axis say little.", "The remaining notes are on the crystal's structure and ground state.", "The crystal's relaxation began in space group C2/c with 6 atoms in the primitive cell, and didn't keep that symmetry.", "Another structure of this formula, one built by analogy with a form of LaS₂, in space group Pnma, lies 39 meV per atom below the crystal.", "With an open 4f shell on Yb, the crystal may really have a gap: in our tests r²SCAN left none in NaYbS₂, to which HSE06 gave 2.2 eV."]}, "run_times": {"this_property": ["r²SCAN single point with electric field gradients (24 atoms, 420 k-points, spin-polarised): 28 min on 16 vCPUs (AMD EPYC).", "r²SCAN single point with electric field gradients (24 atoms, 210 k-points, spin-polarised): 11 min on 32 vCPUs (Intel Xeon).", "r²SCAN single point with electric field gradients, with its SCF unconverged (24 atoms, 210 k-points, spin-polarised): 11 min on 16 vCPUs (AMD EPYC).", "r²SCAN single point (24 atoms, 192 k-points, spin-polarised): 11 min on 16 vCPUs (AMD EPYC).", "Together these used 19 vCPU-hours."]}}